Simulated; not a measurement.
{"material": "amorphous SiO₂/largely crystalline HfO₂ with an oxide layer of 50% Ac and 50% Ce, at 3.6×10¹⁴ cations/cm²", "family": "thinner and thicker dipole layers between amorphous silica and largely crystalline hafnia", "design": {"dopant": "Ce", "codopant": "Ac", "share": 50, "cations": 4}, "added_cations_1e14_per_cm2": {"Ac": 1.81, "Ce": 1.81}, "method": "Learned potentials made this structure. NEP89 quenched the two films, and PET-MAD relaxed them, and then, with every mass set to 25 u, melted the middle of the stack at 5000 K, held it at 3200 K for 4.5 ps, cooled it to 1400 K in 9 ps and then to 100 K, and relaxed it. r²SCAN at 500 eV (PAW, Γ point, dipole correction) then relaxed it for up to 12 steps, towards 0.12 eV/Å. Atoms tagged 0 stayed where the potentials put them, and those tagged 2 moved as one body. The undoped stacks' and crystalline oxides' values were calculated beforehand in the DFT code, with the same PAW files. A threshold shift is the vacuum step of a blank, which is the same stack with a layer of HfO₂, less this stack's. The blank's layer has as many cations as this one. What HSE06 adds to the blank is taken from a blank with eight. No cell was tested for whether bonds still join the silica to the hafnia.", "check_against_measurements": "At this dose the method failed its check. With La, Al and Y, mean shifts from the blank were 0.165 V off, where predicting no shift gives 0.166, though the three came out in the measured order. From the stack with no layer, which wasn't the check's zero, they were 0.05 V off. The measured values were interpolated or scaled from other doses, and the other elements and quantities are unchecked at this one. No measured shift was compared for Ac. No measured shift was compared for Ce.", "limits": "There is no silicon channel, gate metal or fixed charge, and the layer was put at the interface by hand. The potentials have no explicit long-range electrostatics. PET-MAD's energies favour large dipoles more than r²SCAN's do, so it probably exaggerates differences between layers. The slab's free faces can set its gap. The melt's height is fixed by an assumed volume for each oxide, which the added thickness mostly repeats.", "note": "This is one small glass. Its step scatters from glass to glass by 0.6 to 1.2 V, depending on the layer, so only the mean of many is a prediction. A state's shares are as the DFT code divides it among the atoms, and another division would give other shares.", "zero_of_the_shifts": "The blank only adds HfO₂ to HfO₂, which should shift nothing, yet its vacuum step lies 0.21 ± 0.05 V from that of the stack with no layer, for an unknown cause. So the zero of these shifts is unsure by about that much, and those from the blank were mostly more negative than the measured ones.", "threshold_shift_of_all_cells_V": {"mean": -0.385, "standard_error": 0.079, "cells": 124, "mean_from_the_stack_with_no_layer": -0.179}, "r2SCAN": {"vacuum_step_hafnia_less_silica_eV": -3.218, "slab_gap_eV": 1.114, "highest_filled_state_shares": {"Si": 0.03, "O": 0.94, "Hf": 0.0, "Ce": 0.0, "Ac": 0.02}, "lowest_empty_state_shares": {"Si": 0.0, "O": 0.04, "Hf": 0.0, "Ce": 0.96, "Ac": 0.0}, "threshold_shift_V": 1.88, "largest_force_left_eV_per_angstrom": 0.207, "dopants": {"Ac": {"effective_coordination_number": 5.1, "oxygen_bond_angstrom": 2.49, "share_of_its_oxygens_on_Si": 0.67, "share_of_its_oxygens_on_Hf": 0.58}, "Ce": {"effective_coordination_number": 5.09, "oxygen_bond_angstrom": 2.214, "share_of_its_oxygens_on_Si": 0.18, "share_of_its_oxygens_on_Hf": 0.82}}, "Si_O_Si_bridges": 41, "oxygens_on_one_Si": 14, "O_O_bonds": 0}, "structure_from_the_learned_potentials": {"cell_angstrom": [10.5, 10.5, 28.0], "elements": "Si O O O O Si Si O O O Si O Si O O Si Si O Si Si O O O O O O O Si O O Si O O O O O O O Si O Si Si O O Si O Si O O O O Si O O O O Si O O O Si O O Si O O Si O O Si Si Si O O O O Hf O O Hf Hf O O O O O Hf O O O O O Hf O O O Hf O O O O O O Hf O O Hf Hf Hf O O O O O Hf O O Hf Hf Hf O O Hf O O Hf O O O O Hf Hf O O Hf O Hf O Hf Hf O Hf Hf O O O O O Ce Ac O O Ce O Ac", "tags": "11111010010010001101010101001101001111001001101010010010000111100101101111211121121112111212112221221111212212122111111222222121212211222212222211111111111", "positions_angstrom": [[9.472, 1.794, 15.585], [6.818, 7.356, 14.855], [2.333, 8.257, 10.327], [9.937, 7.307, 13.496], [10.429, 4.814, 12.398], [1.683, 9.349, 5.927], [9.054, 7.11, 9.526], [3.358, 4.165, 8.523], [4.925, 0.256, 5.685], [6.703, 7.712, 12.206], [9.61, 0.079, 6.111], [5.833, 0.377, 8.151], [3.17, 2.596, 11.541], [0.012, 7.313, 8.803], [5.95, 8.423, 5.355], [5.747, 9.278, 8.421], [8.649, 2.155, 10.023], [1.588, 2.97, 11.662], [7.364, 8.308, 6.199], [4.494, 4.375, 13.547], [2.105, 6.207, 7.77], [9.178, 6.398, 10.954], [8.967, 1.576, 5.933], [8.046, 2.593, 15.728], [4.511, 8.769, 7.476], [5.593, 8.855, 9.954], [7.072, 8.589, 7.783], [4.584, 9.181, 5.882], [9.194, 0.615, 10.214], [1.855, 9.878, 12.4], [1.116, 0.447, 8.232], [4.084, 3.87, 12.055], [8.209, 4.13, 6.623], [3.106, 8.949, 5.204], [7.96, 5.63, 13.167], [2.28, 6.493, 12.376], [7.52, 2.361, 11.133], [5.676, 10.232, 12.197], [8.014, 2.541, 6.855], [8.266, 6.064, 8.524], [6.682, 6.622, 13.415], [0.682, 6.831, 7.399], [0.907, 7.991, 6.32], [10.449, 8.923, 11.136], [5.608, 8.781, 11.588], [1.533, 2.036, 8.217], [9.042, 9.661, 10.876], [8.243, 2.182, 8.427], [1.369, 5.015, 10.018], [2.145, 10.183, 7.239], [6.48, 2.259, 6.448], [1.434, 9.44, 10.897], [10.131, 0.107, 7.669], [10.202, 5.732, 6.743], [9.038, 4.934, 17.187], [7.892, 6.78, 6.03], [8.597, 5.654, 6.974], [3.987, 2.076, 7.257], [8.492, 9.428, 5.792], [8.366, 8.558, 9.883], [0.534, 4.055, 11.05], [3.729, 6.23, 10.056], [9.869, 3.243, 10.26], [5.31, 1.259, 6.889], [0.48, 10.253, 5.233], [3.497, 2.133, 10.01], [3.064, 2.584, 8.455], [1.403, 0.071, 9.764], [4.245, 8.041, 12.043], [2.675, 5.5, 9.09], [3.148, 7.194, 11.238], [9.4, 6.084, 12.518], [1.774, 0.324, 16.999], [5.407, 2.644, 17.425], [1.981, 9.255, 20.982], [5.633, 4.989, 16.743], [3.706, 9.78, 16.764], [3.763, 0.433, 18.92], [8.979, 9.255, 20.981], [1.78, 6.739, 18.596], [0.522, 4.107, 17.314], [3.731, 8.928, 22.795], [1.516, 5.789, 16.829], [2.441, 3.123, 17.534], [0.126, 2.604, 18.685], [1.976, 1.282, 20.781], [0.25, 9.359, 17.143], [0.279, 5.322, 19.128], [3.522, 5.704, 19.057], [5.48, 4.003, 20.981], [9.502, 0.698, 16.858], [8.981, 4.006, 20.984], [9.257, 9.284, 14.189], [4.895, 8.039, 16.938], [3.73, 1.236, 22.735], [0.229, 6.488, 22.746], [3.732, 10.367, 21.264], [0.662, 9.227, 15.095], [7.23, 6.486, 22.74], [1.981, 4.006, 20.979], [7.456, 10.044, 14.813], [7.397, 7.61, 17.994], [3.687, 1.31, 15.679], [5.763, 1.103, 18.606], [0.233, 3.677, 22.794], [3.436, 1.526, 12.732], [5.48, 7.782, 22.371], [0.229, 10.369, 21.265], [7.228, 3.851, 17.155], [7.229, 3.677, 22.796], [7.399, 0.016, 19.164], [0.229, 8.93, 22.794], [8.978, 1.283, 20.784], [9.022, 8.632, 16.224], [4.033, 3.206, 16.081], [3.277, 4.586, 14.66], [10.416, 7.798, 18.458], [9.043, 1.266, 18.762], [8.894, 6.431, 18.618], [8.979, 7.783, 22.372], [8.981, 6.534, 20.787], [3.731, 6.486, 22.743], [5.479, 2.531, 22.37], [5.478, 1.282, 20.784], [0.23, 1.236, 22.737], [1.882, 1.457, 18.614], [7.228, 8.928, 22.795], [7.229, 5.195, 19.077], [5.478, 6.53, 20.787], [0.258, 0.018, 19.104], [8.98, 2.531, 22.37], [1.979, 7.784, 22.375], [0.156, 2.883, 15.786], [3.295, 9.249, 14.927], [0.23, 5.121, 21.272], [5.481, 9.253, 20.979], [3.731, 5.12, 21.27], [7.231, 1.235, 22.742], [6.924, 8.749, 16.254], [7.23, 5.118, 21.269], [1.979, 6.534, 20.79], [1.98, 2.531, 22.367], [7.231, 10.369, 21.268], [3.73, 3.677, 22.795], [2.231, 8.418, 17.553], [5.32, 5.746, 13.394], [9.773, 0.901, 14.269], [5.71, 10.367, 17.04], [2.176, 0.508, 14.105], [6.804, 1.415, 13.138], [5.334, 3.23, 14.378], [8.465, 9.857, 12.373], [5.41, 6.478, 18.314], [7.514, 2.518, 18.625], [1.996, 7.078, 14.515]]}, "structure_after_r2SCAN": {"cell_angstrom": [10.5, 10.5, 28.0], "elements": "Si O O O O Si Si O O O Si O Si O O Si Si O Si Si O O O O O O O Si O O Si O O O O O O O Si O Si Si O O Si O Si O O O O Si O O O O Si O O O Si O O Si O O Si O O Si Si Si O O O O Hf O O Hf Hf O O O O O Hf O O O O O Hf O O O Hf O O O O O O Hf O O Hf Hf Hf O O O O O Hf O O Hf Hf Hf O O Hf O O Hf O O O O Hf Hf O O Hf O Hf O Hf Hf O Hf Hf O O O O O Ce Ac O O Ce O Ac", "tags": "11111010010010001101010101001101001111001001101010010010000111100101101111211121121112111212112221221111212212122111111222222121212211222212222211111111111", "positions_angstrom": [[9.982, 1.635, 15.22], [7.035, 7.432, 14.661], [2.194, 8.139, 10.337], [9.909, 7.208, 13.366], [10.44, 4.681, 12.367], [1.683, 9.349, 5.927], [9.078, 7.072, 9.513], [3.358, 4.165, 8.523], [4.925, 0.256, 5.685], [6.706, 7.607, 12.026], [9.61, 0.079, 6.111], [5.833, 0.377, 8.151], [3.323, 2.658, 11.464], [0.012, 7.313, 8.803], [5.95, 8.423, 5.355], [5.747, 9.278, 8.421], [8.702, 2.154, 9.992], [1.746, 3.0, 11.627], [7.364, 8.308, 6.199], [4.746, 4.315, 13.376], [2.105, 6.207, 7.77], [9.236, 6.323, 10.907], [8.967, 1.576, 5.933], [8.561, 2.454, 15.36], [4.511, 8.769, 7.476], [5.579, 8.872, 9.956], [7.072, 8.589, 7.783], [4.584, 9.181, 5.882], [9.251, 0.615, 10.195], [2.299, 9.967, 12.216], [1.116, 0.447, 8.232], [4.29, 3.943, 11.868], [8.209, 4.13, 6.623], [3.106, 8.949, 5.204], [7.972, 5.516, 13.064], [2.3, 6.344, 12.337], [7.574, 2.376, 11.089], [5.601, 10.096, 12.314], [8.014, 2.541, 6.855], [8.266, 6.064, 8.524], [6.794, 6.61, 13.29], [0.682, 6.831, 7.399], [0.907, 7.991, 6.32], [10.535, 9.158, 11.519], [5.578, 8.713, 11.574], [1.533, 2.036, 8.217], [9.098, 9.692, 10.888], [8.243, 2.182, 8.427], [1.377, 5.024, 10.008], [2.145, 10.183, 7.239], [6.48, 2.259, 6.448], [1.513, 9.457, 10.914], [10.131, 0.107, 7.669], [10.202, 5.732, 6.743], [9.566, 4.827, 16.828], [7.892, 6.78, 6.03], [8.597, 5.654, 6.974], [3.987, 2.076, 7.257], [8.492, 9.428, 5.792], [8.535, 8.564, 9.888], [0.606, 4.002, 11.024], [3.762, 6.236, 10.006], [9.98, 3.166, 10.218], [5.31, 1.259, 6.889], [0.48, 10.253, 5.233], [3.57, 2.092, 9.966], [3.064, 2.584, 8.455], [1.376, 0.014, 9.742], [4.21, 7.935, 12.022], [2.675, 5.5, 9.09], [3.1, 7.108, 11.197], [9.44, 5.958, 12.454], [2.257, 0.204, 16.684], [5.902, 2.67, 17.23], [2.507, 9.103, 20.643], [6.248, 4.97, 16.391], [4.214, 9.715, 16.56], [4.268, 0.336, 18.612], [9.505, 9.103, 20.641], [2.3, 6.594, 18.278], [1.021, 3.966, 16.972], [4.257, 8.777, 22.456], [2.05, 5.643, 16.548], [2.914, 3.01, 17.297], [0.604, 2.466, 18.35], [2.502, 1.131, 20.441], [0.752, 9.181, 16.79], [0.8, 5.166, 18.809], [4.061, 5.553, 18.739], [6.006, 3.852, 20.642], [10.031, 0.555, 16.517], [9.507, 3.855, 20.645], [9.678, 9.161, 13.876], [5.387, 8.004, 16.833], [4.255, 1.084, 22.396], [0.755, 6.336, 22.406], [4.257, 10.216, 20.925], [1.162, 9.033, 14.797], [7.756, 6.335, 22.401], [2.507, 3.855, 20.64], [8.031, 10.057, 14.755], [7.917, 7.494, 17.775], [4.21, 1.236, 15.519], [6.297, 1.054, 18.297], [0.758, 3.525, 22.455], [3.684, 1.684, 12.71], [6.006, 7.631, 22.032], [0.755, 10.218, 20.926], [7.775, 3.745, 16.771], [7.754, 3.525, 22.457], [7.903, -0.114, 18.834], [0.755, 8.779, 22.455], [9.504, 1.131, 20.445], [9.51, 8.469, 15.974], [4.491, 3.105, 15.878], [3.546, 4.384, 14.514], [10.947, 7.644, 18.164], [9.566, 1.1, 18.407], [9.431, 6.297, 18.276], [9.505, 7.631, 22.032], [9.507, 6.382, 20.447], [4.257, 6.335, 22.404], [6.005, 2.38, 22.031], [6.003, 1.13, 20.445], [0.755, 1.085, 22.398], [2.358, 1.326, 18.298], [7.754, 8.776, 22.456], [7.779, 5.041, 18.754], [6.004, 6.378, 20.448], [0.77, -0.128, 18.788], [9.506, 2.38, 22.031], [2.505, 7.632, 22.035], [0.675, 2.717, 15.471], [3.836, 9.256, 14.73], [0.756, 4.97, 20.932], [6.007, 9.102, 20.639], [4.257, 4.969, 20.93], [7.756, 1.084, 22.402], [7.434, 8.723, 16.074], [7.756, 4.967, 20.93], [2.504, 6.382, 20.45], [2.506, 2.38, 22.027], [7.757, 10.218, 20.928], [4.256, 3.526, 22.455], [2.737, 8.268, 17.224], [5.356, 5.826, 13.431], [10.391, 0.748, 13.936], [6.216, 10.347, 16.754], [2.535, 0.454, 13.993], [6.947, 1.28, 13.07], [5.72, 3.26, 14.155], [8.381, 9.803, 12.32], [5.974, 6.34, 18.024], [8.077, 2.372, 18.216], [2.844, 6.983, 14.428]]}, "run_times": ["melt and quench of 2 cells with the learned potential PET-MAD, 64 runs (155 atoms): 1,849 to 4,348 s each on 4 vCPUs (AMD EPYC, Intel Xeon).", "r²SCAN relaxation, 128 runs (155 atoms): 403 to 8,822 s each on 16 vCPUs (AMD EPYC, Intel Xeon).", "HSE06 single point, 4 runs (155 atoms): 722 to 1,228 s each on 16 vCPUs (AMD EPYC, Intel Xeon)."]}